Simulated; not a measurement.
{"formula": "Mg2Au3Al", "space_group": "Cmmm", "property": "surface energy and work function", "of": {"face": "(1 3 0)", "termination": "half a plane of Au, with Au at 0.13 Å and Mg2Al at 1.62 Å beneath it as cut"}, "method": {"name": "r²SCAN on a slab", "program": "dft", "known_error": "In our r²SCAN tests, work functions were 0.2 eV too low on average and up to 0.7 (37 faces of 16 crystals), and five elements' mean surface energies within 21% of measurement; compounds' are untested."}, "notes": ["The surface stress is rough: in our test on one face of a metal, it went from 0.8 to 1.9 N/m with the mesh and the thickness.", "The cut leaves half of one plane on each side, and a face that ends in a whole plane can have very different values.", "The cut breaks 31.8 Mg–Au (2.81 to 2.90 Å), 9.5 Au–Au (3.12 to 3.23 Å), 6.4 Au–Al (2.79 Å) and 3.2 Mg–Mg (3.13 Å) bonds per nm², for the two new faces together.", "The slab is bare and stoichiometric. A learned potential (PET-OMat) chose its cut and starting positions, from which r²SCAN relaxed it. A reconstruction may have been missed, and no other thickness was tried.", "The values leave out spin–orbit coupling."], "values": {"surface_energy_J_per_m2": 1.16, "work_function_eV": 4.47, "tensile_surface_stress_averaged_over_directions_N_per_m": 1.3, "outer_atoms_move_out_from_slab_middle_A": {"Au": -0.32}}, "structure": {"cell": {"a": 4.556, "b": 13.851, "c": 3.234}, "sites": [["Mg", "4i", 0, 0.3277, 0], ["Au", "2c", 0.5, 0, 0.5], ["Au", "4j", 0, 0.1536, 0.5], ["Al", "2a", 0, 0, 0]], "relaxed_in": "r²SCAN", "starting_structure": "a calculated one from the Alexandria database", "slab": {"atoms": 60, "thickness_A": 16.2, "surface_cell": {"a": 6.47, "b": 9.73, "gamma": 90.0}}}, "ground_state": {"method": "r²SCAN", "program": "dft", "energy_above_hull_meV_per_atom": 26, "magnetic_order": "none"}, "notes_on_the_results": {"notes": ["Another cut of this face gives 1.18 J/m², as the mean of its two sides.", "Another cut of this face gives 1.18 J/m²."]}, "run_times": {"this_property": ["The learned potential PET-OMat, first guess at the structure, which DFT may not use (6 atoms): 7 s on 4 vCPUs (AMD EPYC).", "The learned potential PET-OMat, screening and relaxations of candidate slabs, 3 runs (at most 112 atoms): from 41 s (1 face) to 3.1 min (13 faces) on 16 vCPUs, summing to 4.5 min.", "r²SCAN relaxation in a fixed cell, 6 runs (cell with vacuum, 4 steps): from 23 s (12 atoms, 96 k-points) to 2.4 min (60 atoms, 24 k-points) on 16 vCPUs, summing to 7.3 min.", "r²SCAN single point (12 atoms, 204 k-points, cell with vacuum): 57 s on 4 vCPUs (Intel Xeon).", "r²SCAN single point, 10 runs: from 8 s (6 atoms, 2,040 k-points) to 2.7 min (60 atoms, 54 k-points, cell with vacuum) on 16 vCPUs, summing to 9.6 min.", "Together these used 5.8 vCPU-hours.", "These runs were for 6 cuts of its faces together."]}}